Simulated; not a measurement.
{"formula": "SnS", "space_group": "Pnma", "property": "relaxed structure and ground state", "method": {"name": "r²SCAN+D3", "program": "dft", "in_general": "The crystal is relaxed with density functional theory in a plane-wave PAW code, using r²SCAN+D3, with spin. That is r²SCAN, a meta-GGA functional, with the D3(BJ) correction for dispersion forces. DFT starts from a learned potential's guess (PET-MAD or PET-OMat) where that lies near the starting structure, and from the starting structure too where the guess goes far. A few collinear magnetic orders are tried wherever a moment survives, and the relaxation keeps the starting symmetry unless such an order lowers it. All this is at 0 K, for perfectly ordered crystals, without zero-point energy, spin–orbit coupling or a Hubbard U. D3 adds an attraction between pairs of atoms, whose strength goes by their elements and their numbers of neighbours. It is used with Becke–Johnson damping and without its three-body term. D4 has one, but its pair terms differ too, since they depend on charges and have other fitted numbers. In the binding between layers, chains or molecules, that difference outweighed the triples in about half of 38 crystals that we compared. For some elements the pairs' strength can change abruptly with the number of neighbours, which put steps of up to 75 meV per atom in the energies of their measured crystals as we scaled the cells. Such steps turned up with Cr, Mn, Fe, Co, Ni, Ge, Mo, Tc, Ru, Pd, In, Sn, W, Re, Tl and Pb, though seldom with some of them."}, "notes": ["The dispersion term of r²SCAN+D3 can change abruptly with an atom's number of neighbours. As we scaled measured crystals' cells, this put steps of up to 6 meV per atom in the energies of some with Sn. We didn't check this crystal or its elements' references for such a step. One could make its cell and energy wrong."], "values": {"volume_Å3_per_atom": 24.57, "density_g_per_cm3": 5.09, "formation_energy_eV_per_atom": -0.517, "band_gap_eV": 1.01, "least_direct_gap_eV": 1.31, "magnetic_order": "none"}, "structure": {"cell": {"a": 11.165, "b": 3.949, "c": 4.458}, "sites": [["Sn", "4c", 0.1185, 0.25, 0.1303], ["S", "4c", 0.35, 0.25, 0.0148]], "relaxed_in": "r²SCAN+D3", "starting_structure": "a measured one from the Crystallography Open Database", "before_relaxation": {"space_group": "Pnma", "cell": {"a": 11.2, "b": 3.987, "c": 4.334}, "sites": [["Sn", "4c", 0.1194, 0.25, 0.1198], ["S", "4c", 0.3508, 0.25, 0.0207]]}}, "measured": ["Measured at an unlisted temperature: a = 11.200 Å, b = 3.987 Å and c = 4.334 Å (Zeitschrift für Kristallographie 148, 295, 1978; COD 8104281). The relaxed volume is 1.6% larger. In the measured cell, the relaxed fractional coordinates put every atom within 0.05 Å of its measured place."], "notes_on_the_results": {"notes": ["Relaxed SnS: space group Pnma, 8 atoms in the primitive cell, 24.57 Å³ per atom, 5.09 g/cm³", "Neighbours: Sn has 3 S at 2.64 Å [SnS₃ trigonal pyramid]. S has 3 Sn at 2.64 Å. The shortest Sn–Sn distance is 3.50 Å.", "The strongest bonds, judged by their lengths, form layers, and the shortest contact between those is Sn–S at 3.39 Å.", "Formation energy: −0.517 eV per atom, from grey Sn (space group Fd-3m) and orthorhombic S₈ (space group Fddd).", "Magnetism: no moments survive from a start with parallel spins.", "Band gap (r²SCAN+D3): 1.01 eV, indirect, from a point near k = (0, 0, 0.46) to a point near k = (0, 0.32, 0). The least direct gap is 1.31 eV, at a point near k = (0, 0.3, 0). Here k is in the reciprocal axes of the conventional cell."]}, "run_times": {"this_calculation": ["r²SCAN+D3 single point (8 atoms, 50 k-points, spin-polarised): 25 s on 4 vCPUs (Intel Xeon).", "r²SCAN+D3 relaxation (8 atoms, 50 k-points, 10 steps): 79 s on 4 vCPUs (AMD EPYC).", "r²SCAN+D3 relaxation (8 atoms, 210 k-points, 7 steps): 33 s on 16 vCPUs (AMD EPYC).", "r²SCAN+D3 single point with band energies, 4 runs (8 atoms, 50 k-points): from 8 s (bands at 6 k-points) to 22 s (bands at 92 k-points) on 4 vCPUs (AMD EPYC), summing to 54 s.", "s-dftd3, D3 dispersion energies at several volumes (8 atoms): 1 s on 4 vCPUs (Intel Xeon).", "Together these used 19 vCPU-minutes."]}}